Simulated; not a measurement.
{"step": "MoO(CH3)Cl3* + H* → MoOCl3* + CH4*", "face": "Mo(321)", "about": "Part of a network of reactions for the thermal atomic layer deposition of Mo on itself. The slab was cut from the crystal at rev-vdW-DF2's lattice (a = 3.149 Å), and is 8.2 Å thick, with its lowest 45% of atoms held. It has narrow (110) terraces, between close-packed steps. In rev-vdW-DF2's tests of this slab with Cl, CO and an adatom, a finer k-mesh than the energies' moved an energy of adsorption by up to 0.02 eV (0.9%), a wider cell (where the site was the same) by 0.010 eV (0.5%), and more held layers by 0.007 eV (0.4%), where the percentages are of those energies' mean size.", "method": "Plane-wave PAW DFT in our DFT code. rev-vdW-DF2 made the structures and vibrations, from starts that learned potentials proposed, and r²SCAN+rVV10, optB88-vdW and RPBE are single points on those structures. optB88-vdW is close kin to rev-vdW-DF2, so their agreement shows little, and RPBE has no dispersion, so it binds large fragments too weakly. A star marks what is adsorbed. Each fragment is alone in its cell on a clean face, where a film that grows is crowded and rough. Energies are electronic, with no zero-point energy unless they say so. The slab is Mo66, with its lowest 30 atoms held, in a cell of 1.11 nm² by 25 Å, with a dipole correction. Its k-mesh is 2×2 shifted for structures and 3×3 for energies, which are extrapolated from a Gaussian smearing of 0.2 eV. Each energy had a search for lower electronic states. rev-vdW-DF2's also tested for a magnet, and the other methods have spin only where it found one. Wavenumbers are with the slab held still, so by the reduced mass the stretch of a bond to one of its atoms is too low, by up to about half where that atom is much the lighter. Reactants and products are each at their lowest found, and apart, from runs that aren't among those timed here. For a metal complex that any cycle doses, a whole silane, H2, O2, O3 and N2O, that is only among the forms in which it lands from the gas. Atoms count as bonded within 1.22 times the sum of their covalent radii plus 0.1 Å, and hollows of different stacking aren't told apart.", "search": "The learned potential PET-MAD began 36 scans and 80 guesses with the bonds half made, and refined the lowest, which it also tried at 24 other places. Another learned potential climbed from 32 copies of the lowest tops. DFT tried 3 of the lowest paths, and a lower one may exist. Moves between sites and conformers are taken to be faster than the step. One calculator jumped between all these structures, which is the likely cause of any warning on its trajectory's energy.", "known_errors": ["Against 15 barriers of small molecules on Ru, Rh, Ir and NiAl, derived from measurements (three are those of functionals that match molecular beams, one of them RPBE), the mean absolute error was 0.41 eV (46% of the mean size) in rev-vdW-DF2, 0.50 (55%) in r²SCAN+rVV10, 0.35 (39%) in optB88-vdW and 0.16 (18%) in RPBE. On average rev-vdW-DF2 put the 7 from the gas 0.56 eV (77%) too low, the 5 splittings on the surface 0.29 eV (31%) too low and the 3 recombinations 0.28 eV (22%) too high. In rev-vdW-DF2, 29 differences between them of over 0.2 eV (0.87 on average) were 58% off, and 86% had the right sign. So rev-vdW-DF2 missed our pass mark (0.2 eV and 25%, with differences under 50% off and 85% right in sign). RPBE met it. Trends between faces are barely tested. No measured case had a halogen, a precursor or a large ligand, or was on Mo or a silicide.", "In all 26 whole reactions that were checked against tabulated enthalpies (of metal halides, carbonyls and RuO₄), all four methods put the way from the gaseous precursor to the film too far uphill, by a mean 1.6 to 1.9 eV a molecule (47% to 57% of the mean size). Their spread doesn't show this error, and how it's shared among the steps is unknown.", "A random 162 steps were searched again on PET-MAD alone, about three times as hard and from another seed. In rev-vdW-DF2 its top was over 0.1 eV lower (about 14% of a typical barrier) in 24, and that much higher in 11. Only 10 of the lower ones were converged saddles that lead to the products, and those were at most 0.5 eV lower.", "As a test of the program alone, VASP made r²SCAN+rVV10 single points on the same structures for 1099 steps of smaller fragments without spin. Its barriers differed from our DFT code's by a mean 0.004 eV (0.6% of their mean size), and by at most 0.03."], "outcome": "On the lowest proposed path DFT couldn't converge this step's saddle, so the barrier is only an estimate, which may be too high or too low. The top is no stationary point: DFT relaxed it with its reacting coordinates held where PET-MAD's path was highest, and with springs on any other bond within the adsorbate that was about to part. ", "reaction_energy_eV": {"rev-vdW-DF2": -0.19, "r²SCAN+rVV10": -0.19, "optB88-vdW": -0.17, "RPBE": -0.36, "range": "0.19 eV, 84% of their mean size (0.02 eV without RPBE)", "signs": "agree"}, "in_rev-vdW-DF2": {"apart": {"MoO(CH3)Cl3*": "Mo to 5 Mo; Cl to 2 Mo (×2); Cl to 1 Mo; O to 3 Mo", "H*": "H to 2 Mo", "MoOCl3*": "Mo to 5 Mo; Cl to 3 Mo; Cl to 2 Mo; Cl to 1 Mo; O to 2 Mo", "CH4*": "no bond to the slab"}, "at_the_top": {"bonds_to_the_slab_Å": {"Mo1–Mo(s)": [2.5, 2.64, 2.75, 3.17, 3.39], "Cl6–Mo(s)": [2.49], "Cl7–Mo(s)": [2.42, 2.61], "Cl8–Mo(s)": [2.48, 2.53], "O9–Mo(s)": [2.08, 2.09, 2.11], "H10–Mo(s)": [1.92, 1.94]}, "own_bonds_Å": {"Mo1–C2": 2.6, "Mo1–Cl6": 2.44, "Mo1–Cl7": 2.85, "Mo1–Cl8": 2.86, "Mo1–O9": 2.17}, "bader_charge_e": -2.6, "bader_charges_e": {"Mo1": 0.88, "C2": -0.26, "Cl6": -0.57, "Cl7": -0.58, "Cl8": -0.57, "O9": -1.1}, "work_function_eV": {"clean": 4.45, "with_it": 4.78}, "d_band_centre_of_the_bonded_atoms_when_clean_eV": -0.18, "largest_move_of_a_slab_atom_Å": 0.2, "wavenumbers_cm-1": "190i 29i 46 91 104 107 122 130 137 175 184 193 205 242 260 268 332 388 411 466 519 609 962 1105 1327 1350 1369 2953 3074 3101", "structure_Å": "Mo1 0.00 0.00 0.98; C2 0.44 1.93 2.67; H3 -0.60 2.15 2.94; H4 0.95 2.80 2.26; H5 1.00 1.44 3.47; Cl6 2.19 -0.69 1.83; Cl7 -0.71 -2.50 2.15; Cl8 -2.66 0.05 2.03; O9 -1.05 1.75 0.24; H10 2.40 2.71 1.28; Mo(s) -0.16 -0.83 -1.52; Mo(s) -2.15 1.07 -1.41; Mo(s) 0.83 1.64 -0.71; Mo(s) 2.77 -0.22 -0.54; Mo(s) -2.11 -1.55 0.16; Mo(s) -0.13 -3.50 0.02; Mo(s) -4.19 0.30 0.10; Mo(s) -1.15 3.60 -0.69; Mo(s) 1.87 4.07 0.04; Mo(s) 3.75 2.13 0.02"}}, "notes": ["Another path has a saddle in rev-vdW-DF2, at +0.67 eV from this top.", "Past the top further bonds part, to give MoOCl2* + CH4* + Cl*, so the path doesn't end at the equation's products, and any backward rate follows only from detailed balance."], "run_times": ["a search for a fragment's poses with the learned potential PET-MAD (75 atoms): 900 s on 16 vCPUs (Intel Xeon).", "a search for a step's saddles with the learned potential PET-MAD (76 atoms): 2,826 s on 16 vCPUs (AMD EPYC).", "rev-vdW-DF2 search for a saddle and its ends in our DFT code, with the learned potential PET-MAD choosing the steps, 2 runs (76 atoms): 769 to 13,429 s each on 16 vCPUs (AMD EPYC, Intel Xeon).", "rev-vdW-DF2 relaxation of a slab in our DFT code (66 atoms): 29 s on 16 vCPUs (AMD EPYC).", "rev-vdW-DF2 single point on a slab in our DFT code, with a search for lower electronic states, 3 runs (66 to 76 atoms): 16 to 459 s each on 16 vCPUs (AMD EPYC, Intel Xeon).", "r²SCAN+rVV10 single point on a slab in our DFT code, with a search for lower electronic states, 2 runs (66 to 76 atoms): 117 to 198 s each on 16 vCPUs (AMD EPYC, Intel Xeon).", "optB88-vdW single point on a slab in our DFT code, with a search for lower electronic states, 2 runs (66 to 76 atoms): 36 to 256 s each on 16 vCPUs (AMD EPYC, Intel Xeon).", "RPBE single point on a slab in our DFT code, with a search for lower electronic states, 2 runs (66 to 76 atoms): 34 to 117 s each on 16 vCPUs (AMD EPYC, Intel Xeon).", "searches for saddles and their ends with a learned potential, and not DFT (76 atoms): 25 s on one shared H100.", "rev-vdW-DF2 force constants of an adsorbate by finite differences in our DFT code, 2 runs (76 atoms): 445 to 515 s each on 16 vCPUs (AMD EPYC)."]}